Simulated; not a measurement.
{"formula": "CsHf2(AsO4)3", "space_group": "R-3c", "property": "electric field gradients and quadrupole couplings", "method": {"name": "r²SCAN", "program": "dft", "known_error": "In our tests on 74 crystals, 83 quadrupole couplings of various elements lay typically 10% from the measured ones, and within 25% four times in five, though small ones can be far off."}, "notes": ["The gradients are for atoms at rest. Vzz is the tensor's principal value of largest size. A coupling is the size of eQVzz/h, for the isotope's tabulated quadrupole moment Q (Stone, IAEA, INDC(NDS)-0833, 2021). A site's number counts its element's sites in the structure's order.", "Spin–orbit coupling is left out, which can move the gradients at and beside Hf. In our tests it moved some heavy elements' by next to nothing, and Bi's in Bi₂Se₃ by over half.", "The remaining notes are on the crystal's structure and ground state.", "The gap in r²SCAN is typically 20 to 30% too narrow, by our tests."], "values": {"sites": {"Cs": {"Vzz_1e21_V_per_m2": -11.7, "asymmetry": 0.0, "isotope": "133Cs", "quadrupole_coupling_size_MHz": 0.97, "highest_NQR_line_MHz": 0.208}, "Hf": {"Vzz_1e21_V_per_m2": -6.48, "asymmetry": 0.0, "isotope": "177Hf", "quadrupole_coupling_size_MHz": 528, "highest_NQR_line_MHz": 113}, "As": {"Vzz_1e21_V_per_m2": -2.01, "asymmetry": 0.23, "Vzz_axis": "along c", "isotope": "75As", "quadrupole_coupling_size_MHz": 15.1, "highest_NQR_line_MHz": 7.62}, "O1": {"Vzz_1e21_V_per_m2": 13.0, "asymmetry": 0.07, "isotope": "17O", "quadrupole_coupling_size_MHz": 8.05, "highest_NQR_line_MHz": 2.41}, "O2": {"Vzz_1e21_V_per_m2": 13.0, "asymmetry": 0.06, "isotope": "17O", "quadrupole_coupling_size_MHz": 8.07, "highest_NQR_line_MHz": 2.42}}}, "structure": {"cell": {"a": 8.869, "c": 25.742}, "sites": [["Cs", "6b", 0, 0, 0], ["Hf", "12c", 0, 0, 0.1514], ["As", "18e", 0.2763, 0, 0.25], ["O", "36f", 0.0317, 0.1993, 0.8964], ["O", "36f", 0.0751, 0.2136, 0.1995]], "relaxed_in": "r²SCAN", "starting_structure": "a calculated one from the Materials Cloud three-dimensional crystals database, as copied in the data set Massive Atomic Diversity"}, "ground_state": {"method": "r²SCAN", "program": "dft", "energy_above_hull_meV_per_atom": 0, "magnetic_order": "none"}, "notes_on_the_results": {"notes": ["By Löwdin's projections, As's p orbital along the axis of Vzz holds 0.65 electrons, and the two across it 0.65 each on average. These counts move charge from anions to cations, so they compare only between sites with like neighbours, and to about 0.03 electron. In our tests an imbalance of under 0.2 electron followed the gradient poorly."]}, "run_times": {"this_property": ["r²SCAN single point with electric field gradients (36 atoms, 108 k-points): 16 s on 16 vCPUs (AMD EPYC).", "r²SCAN single point (36 atoms, 108 k-points): 24 s on 16 vCPUs (AMD EPYC).", "Together these used 11 vCPU-minutes."]}}